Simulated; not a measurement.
{"formula": "Ag3RuBr8", "space_group": "C222", "property": "altermagnetism and spin splitting", "method": {"name": "r²SCAN+rVV10", "program": "dft", "known_error": "Its classing of a given order agreed with a second analysis for all 137 antiferromagnets in our tests, so it is as sure as the calculated order and structure."}, "notes": ["These values belong to the calculated collinear order, which may well not be the real one, and another order would have others.", "In the calculated order, spins are opposed in half of the Ru–Ru pairs at 6.60 Å and in all at 7.46 Å. The real crystal's pattern can be another.", "The remaining notes are on the crystal's structure and ground state.", "Without a U, r²SCAN+rVV10 can turn an insulating oxide or halide with moments into a metal.", "r²SCAN+rVV10 can give a metal moments that are too large, or that the real one lacks, and can choose the wrong order."], "caution": "The crystal's structure or ground state is in some doubt; see the notes after the results.", "structure": {"cell": {"a": 7.457, "b": 10.895, "c": 8.025}, "sites": [["Ag", "2a", 0, 0, 0], ["Ag", "4k", 0.25, 0.25, 0.7582], ["Ru", "2d", 0, 0, 0.5], ["Br", "4g", 0, 0.2432, 0], ["Br", "4h", 0, 0.2304, 0.5], ["Br", "8l", 0.2381, -0.0037, 0.7158]], "relaxed_in": "r²SCAN+rVV10", "starting_structure": "a calculated one from the Alexandria database"}, "values": {"is_altermagnet": false, "largest_spin_moment_within_a_sphere_μB": 1.11}, "ground_state": {"method": "r²SCAN+rVV10", "program": "dft", "energy_above_hull_meV_per_atom": 12, "magnetic_order": "antiferromagnetic"}, "notes_on_the_results": {"notes": ["It isn't an altermagnet, since a translation takes one spin's atoms to the other's, which makes the two spins' bands the same at every k-point. None of the orders that were searched is one.", "The remaining notes are on the crystal's structure and ground state.", "The ground state leaves out spin–orbit coupling, which is strong on Ru, and can change or remove the moments, and with them the order and any gap."]}}